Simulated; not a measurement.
{"film": "amorphous In–Ga–Zn oxide (In:Ga:Zn = 2:1:2)", "defect": "a proton", "series": "Protons in whole cells of amorphous In–Ga–Zn oxides, from film to film", "method": "Plane-wave PAW DFT in our DFT code, at the one k-point (¼, ¼, ¼) and at the film's own fixed lattice. r²SCAN found the structures, with the middle of a smooth cutoff at 330 eV in the searches and then at 540 eV. HSE06, DD-PBE0 and HISS are single points at those structures, at 510 eV. DD-PBE0 has 1/ε∞ = 0.265 of exact exchange, by the film's calculated ε∞, and HISS is a double range-separated hybrid. An even number of electrons was relaxed without spin, and then tested for a lower magnetic state in r²SCAN, but not in the hybrids. \"HSE06, relaxed\" has each structure converged again in HSE06. The search alone was at the k-point (½, ½, ½). A site is named by the metals about its O in the perfect film. The proton was relaxed from three starts on every O, and from more on the lower ones, with no anneal of the film. The hydride was relaxed in holes throughout the cell, and again about the lowest. A minimum or a hop wasn't kept if its atoms that move over 0.5 Å are 20 or more, and form a chain across the cell, and so join their own images. A glass can relax for good when it's disturbed. So at low or limiting minima the defect was undone and the film relaxed, and any gain of over 0.05 eV was added back there, and at each minimum that is nearer to that film than to the first. That test can miss a gain, so a low site may still owe some of its depth to one. It can also find a gain that a form hadn't taken, which puts that form too high. At −1, H was also searched throughout the cell as a hydroxyl beside two electrons that metals trap, mostly by drawing two metals together as the O between them made way. That search was at (¼, ¼, ¼), and passed over any form whose undoing left the glass itself lower. Each such form has its own correction for images. It had no hops, so how fast it arises is unknown. Hops between those minima were then tried in rounds, the likeliest to carry the flow first, by nudged elastic bands or from guessed saddles, and each saddle was converged and relaxed down both sides. It gets the lesser of their gains, and lies no lower than either. A converged elastic band also joins its own ends, at its top, and a low one that failed to was run longer, with twice the images. A band can step over a narrow saddle or a gain, or pass through a minimum or a hop that spans the cell, and so may join its ends too low. The search paired only minima whose O lie within 3.5 Å in the perfect film, and tried at most two hops between two O. But the film can shift two O together, so a last stage also allowed pairs whose O lie further apart, and any hop that was guessed to be low. It tried those that were likely to lower the way across, in up to six rounds. The long-range barrier is the top of the lowest way that was found from a site to its own periodic image, over the cell's lowest site, without the zero-point energy. The diffusivity D is that of one defect in equilibrium on the whole periodic network, as the mean of three axes. The search aims at the lowest way in any direction, so D is often that of one channel, which repeats from cell to cell. Rates are from harmonic transition-state theory with quantum modes and no thermal expansion, times Skodje and Truhlar's tunnelling factor for a parabolic barrier. A prefactor is one saddle's rate divided by exp(−barrier/kT), so it includes the zero-point energy, which the barrier leaves out. Every method's rate has r²SCAN's prefactor, in which any other mode within 15 cm⁻¹ of zero counts as 15. The modes are the whole cell's, at the search's settings. A site's share of the time includes its vibrations' free energy, and a rate from the lowest site counts only for that site's share. Only the sites and saddles that matter most were converged at 540 eV, and have their own hybrids and modes. The rest keep the search's energies, moved as those moved on average, though a hybrid can reorder them by a few tenths of an eV. A linear fit of ours, of the hybrids' energies to interatomic distances, then picked any further minima of charge +1 that a hybrid might put under the lowest, and up to three of those were converged too. One was passed over if it lay in another relaxed film, or if its own or a neighbour's undoing showed a gain in r²SCAN, or by that fit one of over half its depth in a hybrid. No value is the fit's. It also picked saddles to converge, where their assumed heights made a hybrid's way across seem too low or too high. A step's free energy is never taken as lower than that of either end. Where unconverged minima more than halved D in that way, the weightiest were converged too. A missed hop would make D too low, and a missed deeper site too high. A real film also has rarer and deeper sites than one cell, and other defects that trap, so fewer defects should move more slowly there. A formation energy has the Fermi level at the same method's conduction edge, with the atoms at rest, counts O from ½O₂ and H from ½H₂, and has Kumagai and Oba's correction for a charge's images, as the mean over the cell's converged structures at that charge. The level is the Fermi level at which the lowest forms that were found at the two charges tie, wherever they lie in the cell. It's counted from that edge, so one in the gap is negative. D at the edge is for the Fermi level at the conduction edge, if the proton freely becomes the cell's lowest hydride or, where that was searched, its lowest hydroxyl beside two trapped electrons, which are assumed not to move. It counts H's own three modes in each. A hydride can in fact hop, which may raise it by several decades where the (+1/−1) level is in the gap, while a lower form at −1 would lower it. In, Ga and Zn count as bonded to O within 2.65, 2.35 and 2.5 Å, and to H within 2.45, 2.2 and 2.25. A bond to O is broken or made if it passes that by 0.15 Å on both sides.", "film's_making": "The film is modelled by 7 cubic, periodic and stoichiometric cells of 161 atoms, with no surface and no hydrogen of their own. A learned potential cooled each from a melt, at 10 K/ps from 1,900 to 700 K, at no pressure. 1 more of this film's cells was dropped for beginning to crystallise. r²SCAN relaxed the cells to zero pressure, though a cube keeps a shear stress of about 1 GPa, and aged them: it put a vacancy (neutral, and +2) or a proton at each O, or a hydride beside each metal atom, relaxed, undid that and relaxed again, and kept any form that was over 0.04 eV lower with no O–O or metal–metal bond. A wider search can still find lower ones. A sputtered or ALD film isn't made so, and its structure may differ.", "known_errors": "In six cells of different compositions, r²SCAN's search went on with more starts at every O and about 70% more hops, but within its limits on which minima it pairs. That moved the barrier by at most 0.04 eV (3%), and D at 300 °C by at most 0.4 of a decade. An anneal by a learned potential, of 32 ps at up to 900 K, then led to a deeper site in two, by 0.12 and 0.18 eV (9 and 15% of the barrier, and about a decade in D), or in all six, by up to 0.5, if changes that span the cell count. In 14 cells the lowest site and the two weightiest saddles were converged again in a cell eight times as large, in r²SCAN at the lower cutoff and with no new search. The heights of 27 saddles moved by 0.12 eV (root mean square; 9% of the mean barrier), and by up to 0.3, while 1 didn't converge. None of those cells was of lowered density. Some of a site's depth in a hybrid may be a gain of the film's that r²SCAN lacks. The remaining tests were of single hops in such films. At the full cutoff and with opposite finite differences, 12 hops' r²SCAN prefactors moved by 0.08 of a decade (root mean square; 20%), but the harmonic approximation itself wasn't tested. At the same structures, 31 r²SCAN barriers differed in VASP by 0.05 eV (root mean square; 6%). Against the RPA at the same structures, 36 barriers of defects with H were on average 12% lower in r²SCAN, and 7 to 8% in HSE06 and DD-PBE0, while HISS's scattered by 12%. For 24 of bare vacancies, the root mean square difference was 5% in HSE06 and DD-PBE0, 10% in r²SCAN and 14% in HISS.", "lab_check": "For H⁺ in crystalline In₂O₃, HSE06's diffusivity at 450 °C was 6 times the measured one, within our bar of 30 times, but its activation energy was 44% (0.21 eV) too high, which misses our bar of 25%. In amorphous InGaZnO₄, HSE06's diffusivity (a geometric mean of eight cells) was off from four measured ones by a factor of 12 (from the logarithms' root mean square), within the bar of 30, being about 12 times too low at 100 °C and 19 times too high at 400. Its activation energy was 54% (0.44 eV) over the slope through those four, which misses the bar of 25%, and the other methods' were 46 to 68% over. The search was widened after the first comparison, in which HSE06 had a factor of 14 and 61%. The four are from one study, by way of a later paper's figure, of films rich in H whose ratio we took to be 1:1:1, and don't lie on one line: deuterium's slope up to 200 °C is 0.89 eV, and H's from 300 °C is 1.29. In crystalline ZnO, where we set no bar as measured slopes disagree, HSE06's diffusivity at 300 °C was about 85 times two measured ones, which traps may lower. Models of films' anneals and transistors' drift that were built on like calculations have missed their tests against measurements.", "cell": {"name": "cell 3", "atoms": "In28 Ga14 Zn28 O91", "side_Å": 12.62, "film's_density_g/cm³": 6.03, "defects_per_cm³": "5e+20"}, "search": "411 relaxations and 373 tried hops (13 of them in the last stage) gave 329 minima and 258 saddles that were kept. Of those, 8 sites and 11 tops were converged at 540 eV and kept, which in r²SCAN at 300 °C have 91% of the defect's time and 88% of the resistance. The main ones are given.", "lowest_sites": [{"site": "O 120 (In2Zn)", "hydrogen": [{"nearest_O_Å": 0.969, "next_O_Å": 2.66, "between_those_O_Å": 2.86, "nearest_O's_metals": "In at 2.17 Å (6 O), In at 2.31 Å (6 O)", "Bader_charge_e": 0.56}], "film's_change": {"furthest_move": "Zn by 0.66 Å", "move_over_0.5_Å": "1 Zn and 1 O", "bonds_broken": "1 Zn–O", "bonds_made": "1 Zn–O"}, "over_the_lowest_eV": {"r²SCAN": 0.0, "HSE06": 0.0, "DD-PBE0": 0.0, "HISS": 0.0, "HSE06, relaxed": 0.0}, "share_of_the_defect's_time_in_r²SCAN": {"100 °C": "73%", "400 °C": "34%"}}, {"site": "O 120 (In2Zn)", "hydrogen": [{"nearest_O_Å": 0.969, "next_O_Å": 2.72, "between_those_O_Å": 2.91, "nearest_O's_metals": "In at 2.19 Å (6 O), In at 2.35 Å (6 O), Zn at 2.50 Å (5 O)", "Bader_charge_e": 0.56}], "film's_change": {"furthest_move": "Zn by 0.60 Å", "move_over_0.5_Å": "1 Zn", "bonds_made": "1 Zn–O"}, "over_the_lowest_eV": {"r²SCAN": 0.07, "HSE06": 0.1, "DD-PBE0": 0.1, "HISS": 0.12, "HSE06, relaxed": 0.0}, "share_of_the_defect's_time_in_r²SCAN": {"100 °C": "8%", "400 °C": "9%"}, "notes": ["Converging it again in HSE06 moved an atom by 0.6 Å, to the same structure as another site, so the two count once in relaxed HSE06."]}], "lowest_way_across_in_r²SCAN": {"steps": 24, "sites": "O 99 (In2Ga), O 84 (In3), O 113 (In2Zn2), O 92 (In2Zn2), O 88 (In2Zn), O 144 (InZn3), O 121 (In2Zn2), O 79 (In3Zn), O 85 (Zn3), O 137 (In2Zn), O 141 (In2Zn2), O 99 (In2Ga)"}, "limiting_steps": [{"step": "the proton turns on its O", "top": "a saddle", "sites": ["In2Zn2"], "H_moves_Å": 2.23, "film's_change": {"furthest_move": "O by 1.14 Å", "move_over_0.5_Å": "3 O and 2 In", "bonds_broken": "1 In–O and 2 Zn–O", "bonds_made": "3 In–O"}, "hydrogen": [{"nearest_O_Å": 1.009, "next_O_Å": 1.6, "between_those_O_Å": 2.54, "nearest_O's_metals": "Zn at 2.03 Å (4 O), In at 2.25 Å (5 O), In at 2.36 Å (6 O)", "Bader_charge_e": 0.6}], "atoms_within_3.5_Å_of_the_moving_H_xyz": "H 0.00 0.00 0.00; O -0.49 0.67 -0.57; O 0.06 -1.17 1.10; In -2.00 -0.94 0.27; In 1.35 1.95 -0.37; Zn -0.14 0.25 -2.52; O 2.59 0.36 0.02; O 0.54 2.19 1.71; O 0.68 -1.51 -2.33; O -2.47 0.43 1.74; In 2.53 -1.43 -1.09; Zn -1.02 1.26 2.71; O 1.24 1.63 -2.46; O -2.36 -1.48 -1.71; Zn 0.54 -1.16 3.02; In 0.10 -3.25 0.91", "imaginary_wavenumber_cm⁻¹": 33, "over_the_lowest_site_eV": {"r²SCAN": 0.97, "HSE06": 1.01, "DD-PBE0": 1.02, "HISS": 1.05}, "prefactor_from_r²SCAN's_lowest_site_THz": {"100 °C": 0.7, "200 °C": 0.67, "300 °C": 0.64, "400 °C": 0.61}, "share_of_the_network's_resistance_in_r²SCAN": {"100 °C": "90%", "400 °C": "50%"}, "notes": ["Here, a run in relaxed HSE06 failed."]}, {"step": "the proton moves to another O", "top": "a saddle", "sites": ["InGaZn2", "InGaZn2"], "H_moves_Å": 2.97, "film's_change": {"furthest_move": "O by 0.77 Å", "move_over_0.5_Å": "1 O and 1 Zn", "bonds_broken": "1 Zn–O", "bonds_made": "1 In–O and 1 Zn–O"}, "hydrogen": [{"nearest_O_Å": 1.232, "next_O_Å": 1.24, "between_those_O_Å": 2.47, "nearest_O's_metals": "Ga at 1.90 Å (4 O), Zn at 1.95 Å (4 O), In at 2.31 Å (5 O)", "Bader_charge_e": 0.6}], "atoms_within_3.5_Å_of_the_moving_H_xyz": "H 0.00 0.00 0.00; O 0.93 -0.65 0.47; O -0.80 0.78 -0.54; Zn 0.53 1.93 0.63; Zn -0.22 -2.23 0.51; Ga 0.26 0.78 -2.17; O 1.62 1.44 -0.93; Ga 2.22 -0.98 -0.88; O -1.63 -2.09 -0.75; O 1.20 -0.83 -2.39; Zn -2.36 -0.11 -1.57; O -1.02 -1.49 2.24; In 0.81 -0.63 2.78; O 0.85 1.48 2.44; O -1.22 0.04 -3.20; Zn -2.78 -1.81 0.90", "imaginary_wavenumber_cm⁻¹": 1021, "over_the_lowest_site_eV": {"r²SCAN": 1.33, "HSE06": 1.44, "DD-PBE0": 1.46, "HISS": 1.6, "HSE06, relaxed": 1.45}, "prefactor_from_r²SCAN's_lowest_site_THz": {"100 °C": 1400.0, "200 °C": 480.0, "300 °C": 260.0, "400 °C": 170.0}, "share_of_the_network's_resistance_in_r²SCAN": {"100 °C": "2%", "400 °C": "18%"}}, {"step": "the film rearranges about the defect", "top": "a saddle", "sites": ["In2GaZn"], "H_moves_Å": 1.08, "film's_change": {"furthest_move": "Zn by 2.09 Å", "move_over_0.5_Å": "1 Zn and 2 O", "bonds_broken": "1 In–O and 2 Zn–O", "bonds_made": "1 Ga–O and 3 Zn–O"}, "hydrogen": [{"nearest_O_Å": 0.98, "next_O_Å": 1.66, "between_those_O_Å": 2.57, "nearest_O's_metals": "In at 2.10 Å (5 O), In at 2.16 Å (5 O)", "Bader_charge_e": 0.6}], "atoms_within_3.5_Å_of_the_moving_H_xyz": "H 0.00 0.00 0.00; O -0.54 0.82 0.02; O 0.32 -1.55 -0.52; Ga -0.56 -1.03 -2.06; Zn 1.83 0.14 1.74; O 0.78 -1.33 2.05; In -0.24 2.09 -1.63; Zn -0.76 -2.25 1.20; In -2.63 0.34 0.27; Ga 2.14 -1.80 -0.45; O -2.35 -0.62 -1.68; O 0.18 0.32 -3.06; O 2.12 1.91 1.30; O -2.44 -1.27 1.57; O 3.20 -0.50 0.39; O 1.88 2.08 -1.67", "imaginary_wavenumber_cm⁻¹": 44, "over_the_lowest_site_eV": {"r²SCAN": 1.23, "HSE06": 1.19, "DD-PBE0": 1.19, "HISS": 1.13, "HSE06, relaxed": 1.21}, "prefactor_from_r²SCAN's_lowest_site_THz": {"100 °C": 12.0, "200 °C": 15.0, "300 °C": 16.0, "400 °C": 17.0}, "share_of_the_network's_resistance_in_r²SCAN": {"100 °C": "0%", "400 °C": "6%"}, "sets_the_barrier_in": ["HISS"]}, {"step": "the proton moves to another O", "top": "a saddle", "sites": ["In2Zn2", "In2Ga"], "H_moves_Å": 1.41, "film's_change": {"furthest_move": "O by 0.48 Å", "bonds_broken": "1 In–O", "bonds_made": "1 In–O and 2 Zn–O"}, "hydrogen": [{"nearest_O_Å": 1.201, "next_O_Å": 1.29, "between_those_O_Å": 2.47, "nearest_O's_metals": "Ga at 1.84 Å (4 O), In at 2.32 Å (5 O), In at 2.46 Å (6 O)", "Bader_charge_e": 0.61}], "atoms_within_3.5_Å_of_the_moving_H_xyz": "H 0.00 0.00 0.00; O -0.53 0.86 0.66; O 0.50 -1.13 -0.39; Ga -1.76 -0.40 1.19; In 2.51 -0.59 0.13; O -2.35 -1.40 -0.20; O 2.28 1.50 -0.26; O 1.92 -0.11 2.19; Zn -1.39 -1.79 -1.85; In 1.42 1.97 1.66; O -1.03 -1.84 2.18; In -0.22 -3.00 0.64; Zn 1.77 1.53 -2.11; Zn 1.30 -1.95 -2.21; In -1.59 2.88 0.22; Zn 0.38 -1.03 3.22; O 2.71 -0.65 -2.00", "imaginary_wavenumber_cm⁻¹": 1040, "over_the_lowest_site_eV": {"r²SCAN": 1.0, "HSE06": 1.03, "DD-PBE0": 1.05, "HISS": 1.15, "HSE06, relaxed": 1.05}, "prefactor_from_r²SCAN's_lowest_site_THz": {"100 °C": 3200.0, "200 °C": 1100.0, "300 °C": 580.0, "400 °C": 380.0}, "share_of_the_network's_resistance_in_r²SCAN": {"100 °C": "0%", "400 °C": "0%"}, "sets_the_barrier_in": ["r²SCAN"]}, {"step": "the proton moves to another O", "top": "a saddle", "sites": ["In2Zn2", "In3"], "H_moves_Å": 1.95, "film's_change": {"furthest_move": "Zn by 0.85 Å", "move_over_0.5_Å": "1 Zn, 1 O and 2 In", "bonds_broken": "3 In–O and 1 Zn–O", "bonds_made": "2 In–O and 1 Zn–O"}, "hydrogen": [{"nearest_O_Å": 1.237, "next_O_Å": 1.25, "between_those_O_Å": 2.47, "nearest_O's_metals": "In at 2.08 Å (5 O), In at 2.21 Å (6 O), In at 2.52 Å (6 O)", "Bader_charge_e": 0.6}], "atoms_within_3.5_Å_of_the_moving_H_xyz": "H 0.00 0.00 0.00; O -0.23 -1.21 0.05; O 0.50 1.14 0.14; Zn 2.09 0.04 0.85; In -0.26 -1.39 2.13; O -1.63 0.50 1.95; In 1.00 -1.35 -2.14; O 2.54 -0.90 -0.75; Ga -2.75 0.63 0.45; In -0.57 2.37 1.56; O -2.15 1.68 -1.03; Zn -0.68 1.66 -2.31; O 0.63 0.46 -3.01; O 1.64 -0.63 2.58; In -1.76 -2.61 -0.72; O -3.09 -0.92 -0.56; O -1.03 -1.83 -2.55; In 1.87 2.85 -0.42", "imaginary_wavenumber_cm⁻¹": 1146, "over_the_lowest_site_eV": {"r²SCAN": 0.93, "HSE06": 1.15, "DD-PBE0": 1.18, "HISS": 1.46, "HSE06, relaxed": 1.17}, "prefactor_from_r²SCAN's_lowest_site_THz": {"100 °C": 11000.0, "200 °C": 2800.0, "300 °C": 1200.0, "400 °C": 740.0}, "share_of_the_network's_resistance_in_r²SCAN": {"100 °C": "0%", "400 °C": "0%"}, "sets_the_barrier_in": ["HSE06", "DD-PBE0", "HSE06, relaxed"]}], "long-range_barrier_eV": {"r²SCAN": 1.0, "HSE06": 1.15, "DD-PBE0": 1.18, "HISS": 1.13, "HSE06, relaxed": 1.17}, "its_range_across_methods": {"eV": 0.18, "percent_of_their_mean": 16}, "that_barrier_plus_the_lowest_site's_formation_energy_eV": {"r²SCAN": -0.27, "HSE06": 0.01, "DD-PBE0": 0.39, "HISS": 0.3, "HSE06, relaxed": 0.04}, "level_(+1/−1)_between_the_lowest_forms,_with_H⁻_alone_at_−1,_from_the_conduction_edge_eV": {"r²SCAN": 1.2, "HSE06": 1.08, "DD-PBE0": 0.72, "HISS": 0.69, "HSE06, relaxed": 1.06}, "that_level_with_the_lower_of_H⁻_and_a_hydroxyl_beside_two_trapped_electrons_eV": {"r²SCAN": 0.98, "HSE06": 0.77, "DD-PBE0": 0.42, "HISS": 0.47, "HSE06, relaxed": 0.74}, "methods_agree_on_that_one's_sign": true, "note_on_it": "In r²SCAN it rests on a shallow trap, whose electrons the band may take in a larger cell.", "diffusivity": {"100 °C": {"log10_of_D_in_cm²/s": {"r²SCAN": -15.4, "HSE06": -15.8, "DD-PBE0": -15.9, "HISS": -16.5, "HSE06, relaxed": -16.0}, "range_in_decades": 1.2, "log10_of_D_at_the_edge": "the same", "proton's_over_deuteron's_in_r²SCAN": 1.2}, "200 °C": {"log10_of_D_in_cm²/s": {"r²SCAN": -12.7, "HSE06": -13.0, "DD-PBE0": -13.1, "HISS": -13.3, "HSE06, relaxed": -13.1}, "range_in_decades": 0.6, "log10_of_D_at_the_edge": "the same", "proton's_over_deuteron's_in_r²SCAN": 1.2}, "300 °C": {"log10_of_D_in_cm²/s": {"r²SCAN": -10.9, "HSE06": -11.2, "DD-PBE0": -11.2, "HISS": -11.3, "HSE06, relaxed": -11.2}, "range_in_decades": 0.3, "log10_of_D_at_the_edge": "the same", "proton's_over_deuteron's_in_r²SCAN": 1.3}, "400 °C": {"log10_of_D_in_cm²/s": {"r²SCAN": -9.7, "HSE06": -9.9, "DD-PBE0": -9.9, "HISS": -9.9, "HSE06, relaxed": -9.8}, "range_in_decades": 0.2, "log10_of_D_at_the_edge": "the same", "proton's_over_deuteron's_in_r²SCAN": 1.4}}, "Arrhenius_fit_of_D": {"activation_energy_eV": {"r²SCAN": 0.94, "HSE06": 0.99, "DD-PBE0": 1.0, "HISS": 1.1, "HSE06, relaxed": 1.03}, "log10_of_D0_in_cm²/s": {"r²SCAN": -2.6, "HSE06": -2.5, "DD-PBE0": -2.4, "HISS": -1.6, "HSE06, relaxed": -2.2}}, "notes": ["The defect was undone at 54 minima of charge +1, and the film gained under 0.05 eV at each.", "At 2 of the converged sites and tops the run in relaxed HSE06 failed or moved away, so the HSE06 single point stands in, plus the others' mean change on relaxing."], "run_times": ["rough r²SCAN relaxations of a search, in our DFT code, 60 runs (161 atoms): 45 to 311 s each on 4 vCPUs (AMD EPYC, Intel Xeon).", "rough r²SCAN searches for saddles, from guesses or nudged elastic bands, with their descents, in our DFT code, 120 runs (162 atoms): 634 to 4,335 s each on 4 vCPUs (AMD EPYC, Intel Xeon).", "rough r²SCAN searches for saddles, from guesses or nudged elastic bands, with their descents, in our DFT code, 13 runs (162 atoms): 52 to 736 s each on 8 vCPUs (AMD EPYC, Intel Xeon).", "r²SCAN relaxation and single point, in our DFT code, 9 runs (162 atoms): 13 to 20 s each on one H200.", "single points in HSE06, DD-PBE0, HISS, with the search for lower states, in our DFT code, 19 runs (162 atoms): 36 to 67 s each on one H200.", "HSE06 relaxation and single point, in our DFT code, 9 runs (162 atoms): 19 to 35 s each on one H200.", "the whole cell's rough r²SCAN force constants, by finite differences, in our DFT code, 18 runs (162 atoms): 117 to 248 s each on one H200.", "r²SCAN saddle search and single point, in our DFT code, 10 runs (162 atoms): 13 to 21 s each on one H200.", "HSE06 saddle search and single point, in our DFT code, 9 runs (162 atoms): 26 to 58 s each on one H200.", "the molecule H₂ in each method, in our DFT code (2 atoms): 104 s on one H200."]}